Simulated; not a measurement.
{"formula": "SrNi3Sn2", "space_group": "P6_3/mmc", "property": "Mössbauer parameters", "of": {"nucleus": "119Sn"}, "method": {"name": "r²SCAN", "program": "dft", "known_error": "In our tests its isomer shifts missed 27 measured ones by 0.12 mm/s on average, and its splittings were typically a quarter off, and too large for tin(II)."}, "notes": ["The parameters are for atoms at rest. Velocities are for the γ ray of 23.87 keV. The splitting has the sign of eQVzz, for the excited level's tabulated quadrupole moment Q of −132 mb (Stone, IAEA, INDC(NDS)-0833, 2021).", "The isomer shift is against CaSnO₃ or SnO₂, from the density at the nucleus by a straight line that is fitted to the measured shifts of 27 sites. How well it ranks similar crystals hasn't been tested.", "Spin–orbit coupling is left out, which can move the gradients at and beside Sn. In our tests it moved some heavy elements' by next to nothing, and Bi's in Bi₂Se₃ by over half."], "values": {"sites": {"Sn": {"isomer_shift_mm_per_s": 1.75, "quadrupole_splitting_mm_per_s": -0.17, "Vzz_1e21_V_per_m2": 2.01, "asymmetry": 0, "Vzz_axis": "along c (towards a neighbouring Ni)"}}}, "structure": {"cell": {"a": 4.241, "c": 15.022}, "sites": [["Sr", "2b", 0, 0, 0.25], ["Ni", "2a", 0, 0, 0], ["Ni", "4f", "1/3", "2/3", 0.0684], ["Sn", "4f", "1/3", "2/3", 0.5984]], "relaxed_in": "r²SCAN", "starting_structure": "a calculated one from the Alexandria database"}, "ground_state": {"method": "r²SCAN", "program": "dft", "energy_above_hull_meV_per_atom": 47, "magnetic_order": "none"}, "notes_on_the_results": {"notes": ["By Löwdin's projections, Sn's valence shell holds 1.41 s and 3.14 p electrons, of which the p orbital along the axis of Vzz holds 1.05 electrons, and the two across it 1.04 each on average. These counts move charge from anions to cations, so they compare only between sites with like neighbours, and to about 0.03 electron. In our tests an imbalance of under 0.2 electron followed the gradient poorly. In a few test crystals an s electron was worth about +3.6 mm/s of shift, and a p electron −0.4."]}, "run_times": {"this_property": ["r²SCAN single point with electric field gradients (12 atoms, 1,125 k-points): 11 s on 16 vCPUs (AMD EPYC).", "r²SCAN single point with electric field gradients (12 atoms, 576 k-points): 28 s on 4 vCPUs (AMD EPYC).", "r²SCAN single point (12 atoms, 576 k-points): 46 s on 4 vCPUs (AMD EPYC).", "Together these used 7.9 vCPU-minutes."]}}